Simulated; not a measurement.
{"formula": "C30H36Br2N2O4", "space_group": "P-1", "property": "spin–orbit splittings at the band edges", "method": {"name": "r²SCAN with spin–orbit coupling", "program": "dft", "known_error": "In our tests on 11 semiconductors with no atom heavier than tellurium, r²SCAN's split-off energies were typically 5% under the measured ones (in Carrier and Wei, arXiv:cond-mat/0403409), while its gaps are usually too narrow, and its spin splittings have had only one test against measurement (Sakano et al., arXiv:1205.3005)."}, "notes": ["The bands, and so the gap, were made self-consistent with spin–orbit coupling, with no atom moved.", "The crystal has an inversion, which with time reversal keeps every level twofold, so no band's spins are split.", "Coordinates of k are in the reciprocal axes of the conventional cell."], "caution": "The crystal's structure or ground state is in some doubt; see the notes after the results.", "values": {"r²SCAN_gap_without_the_coupling_eV": 1.97, "r²SCAN_gap_with_the_coupling_eV": 1.96, "valence_top_at": "near k = (0.5, 0.5, 0.17)", "conduction_bottom_at": "zone-boundary point k = (0, 0.5, 0.5)", "valence_spin_splitting_meV": 0, "valence_spin_splitting_coefficient_α_eV_Å": 0, "conduction_spin_splitting_meV": 0, "conduction_spin_splitting_coefficient_α_eV_Å": 0}, "structure": {"cell": {"a": 4.519, "b": 8.245, "c": 18.203, "alpha": 86.94, "beta": 85, "gamma": 89.33}, "sites": [["C", "2i", 0.0407, 0.0674, 0.4756], ["C", "2i", 0.0559, 0.6438, 0.5666], ["C", "2i", 0.1162, 0.7857, 0.515], ["C", "2i", 0.1523, 0.4622, 0.253], ["C", "2i", 0.168, 0.5907, 0.1226], ["C", "2i", 0.196, 0.7188, 0.9918], ["C", "2i", 0.2342, 0.8443, 0.8607], ["C", "2i", 0.2466, 0.6074, 0.2014], ["C", "2i", 0.2539, 0.4819, 0.3294], ["C", "2i", 0.2707, 0.0554, 0.4179], ["C", "2i", 0.2672, 0.7355, 0.0713], ["C", "2i", 0.3091, 0.8599, 0.9399], ["C", "2i", 0.3364, 0.7725, 0.4583], ["C", "2i", 0.356, 0.2029, 0.3712], ["C", "2i", 0.4098, 0.9055, 0.4092], ["H", "2i", 0.0452, 0.2926, 0.0099], ["H", "2i", -0.0062, 0.8452, 0.8569], ["H", "2i", 0.0726, 0.4254, 0.8777], ["H", "2i", 0.089, 0.5524, 0.7431], ["H", "2i", 0.1455, 0.7191, 0.2229], ["H", "2i", 0.1454, 0.5865, 0.3544], ["H", "2i", 0.1632, 0.8467, 0.0925], ["H", "2i", 0.2176, 0.974, 0.9608], ["H", "2i", 0.2485, 0.3508, 0.2307], ["H", "2i", 0.2702, 0.4792, 0.1014], ["H", "2i", 0.292, 0.6047, 0.9718], ["H", "2i", 0.3201, 0.7303, 0.8388], ["H", "2i", 0.3286, 0.9429, 0.8238], ["H", "2i", 0.4552, 0.6584, 0.4527], ["H", "2i", 0.4875, 0.6241, 0.2012], ["H", "2i", 0.4935, 0.4974, 0.3268], ["H", "2i", 0.4496, 0.1313, 0.0586], ["H", "2i", 0.5076, 0.7518, 0.0726], ["O", "2i", 0.2044, 0.5194, 0.5629], ["O", "2i", 0.4268, 0.7915, 0.6735], ["N", "2i", 0.1798, 0.3414, 0.3804], ["Br", "2i", 0.3036, 0.1389, 0.6691]], "relaxed_in": "r²SCAN+rVV10", "starting_structure": "a measured one from the Crystallography Open Database"}, "ground_state": {"method": "r²SCAN+rVV10", "program": "dft", "energy_above_hull_meV_per_atom": 159, "magnetic_order": "none"}, "notes_on_the_results": {"notes": ["Without the coupling, neither edge is a threefold level that lies clear of the other bands, so no split-off energy is given.", "The remaining notes are on the crystal's structure and ground state.", "In our tests on crystals of molecules, so narrow a gap in r²SCAN+rVV10 was typically 25 to 40% narrower than HSE06's, which may itself be too narrow."]}, "run_times": {"this_property": ["r²SCAN single point, 2 runs (74 atoms): 16 s (18 k-points) and 29 s (60 k-points) on 16 vCPUs (Intel Xeon).", "r²SCAN single point with band energies, 3 runs (74 atoms, 18 k-points): from 19 s (bands at 30 k-points) to 54 s (bands at 83 k-points) on 16 vCPUs (Intel Xeon), summing to 1.7 min.", "r²SCAN+SOC single point with band energies (74 atoms, 18 k-points, with a search for the band edges over many further k-points): 19 s on 16 vCPUs (AMD EPYC).", "Together these used 45 vCPU-minutes."]}}